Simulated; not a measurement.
{"formula": "NdPdGe2", "space_group": "Cmcm", "property": "phonon-limited electrical resistivity", "method": {"name": "Harmonic phonons and their coupling to the electrons by linear response in r²SCAN, without spin–orbit coupling, and then the Boltzmann equation, whose result our own script scales to the converged plasma energy", "program": "our DFT code", "known_error": "In our tests it gave 0.35 to 1.6 times the measured resistivities of 37 compounds, and typically 0.85 times, but no crystal in those tests has 4f moments."}, "notes": ["The mesh of phonons stands for a supercell 13 Å wide. The electrons' smearing of 0.4 eV, with which the phonons were calculated, can hide a weak charge-density wave. For the sums over the Fermi surface, the phonons and their coupling were interpolated onto a much denser mesh.", "The resistivity that is given without an axis is the inverse of the conductivity's mean over directions, the mean free path is a mean too, and the plasma energy a root mean square.", "The 4f moments of Nd, which would scatter the carriers too, are left out.", "In our tests on 20 superconductors, λ in r²SCAN was typically 1.5 times the value inferred from experiment.", "The remaining notes are on the crystal's structure and ground state.", "Nd is calculated as trivalent, with its 4f electrons held in the core, so their moment and levels are left out. Its PAW file is pslibrary's, regenerated with an added f projector that was set by agreement with VASP."], "caution": "Some of these results are doubtful; see the notes after them.", "values": {"resistivity_300K_microohm_cm": 30, "resistivity_by_axis_300K_microohm_cm": {"a": 24, "b": 58, "c": 26}, "resistivity_rise_300K_percent_per_K": 0.35, "resistivity_77K_microohm_cm": 6.0, "resistivity_of_8nm_wire_along_best_of_three_axes_300K_microohm_cm": 39, "current_weighted_mean_free_path_300K_nm": 5.9, "drude_lifetime_300K_fs": 7.6, "electronic_thermal_conductivity_by_wiedemann_franz_300K_W_per_m_K": 24, "plasma_energy_eV": 4.6, "plasma_energy_by_axis_eV": {"a": 5.2, "b": 3.3, "c": 5.0}, "root_mean_square_fermi_speed_1e6_m_per_s": 0.71, "states_of_both_spins_at_fermi_level_per_eV_per_atom": 0.32, "electron_phonon_coupling_lambda": 0.54, "transport_electron_phonon_coupling": 0.54, "phonon_energy_below_which_half_of_the_transport_coupling_lies_meV": 11, "phonon_energy_below_which_half_of_the_resistivity_at_77K_lies_meV": 9.8}, "structure": {"cell": {"a": 4.3, "b": 17.311, "c": 4.395}, "sites": [["Nd", "4c", 0, 0.1073, 0.25], ["Pd", "4c", 0, 0.3236, 0.25], ["Ge", "4c", 0, 0.4644, 0.25], ["Ge", "4c", 0, 0.7481, 0.25]], "relaxed_in": "r²SCAN", "starting_structure": "a calculated one from the Materials Project"}, "ground_state": {"method": "r²SCAN", "program": "our DFT code", "energy_above_hull_meV_per_atom": 6, "magnetic_order_without_4f_moments": "none"}, "notes_on_the_results": {"notes": ["In μΩ cm, the resistivity is 1207 times the transport coupling, λ_tr, over the square of the plasma energy in eV, times 0.98 for how fully 300 K excites the phonons, and times 1.01 for the rest: the current favours the states that scatter least, and the bands change within kT of the Fermi level. The rise with temperature and the value at 77 K are by Ziman's formula, which at 77 K lay 10 to 80% above the full Boltzmann equation in our tests.", "The wire is a square one along a, the best of three directions at right angles, whose walls scatter every electron diffusely. Wires in other directions may differ: in our two tests on cubic metals, they gave up to 7% more in NiAl, and about twice as much in ReO₃.", "The mean free path isn't scaled to the converged plasma energy, and its convergence with the mesh for the Fermi surface wasn't checked. With an eighth of the points on the mesh for the Fermi surface, the resistivity comes out within 1%, and the wire's differs by 1%. The full mesh's density of states is within 3% of the converged one. The phonons' own mesh wasn't refined. The phonons were calculated directly at none of the wavevectors that would double the primitive cell, so an instability there could be missed."]}, "run_times": {"this_property": ["Our DFT code, r²SCAN single point, 2 runs (8 atoms): 9 s (72 k-points) and 31 s (540 k-points) on 4 vCPUs (Intel Xeon).", "Our DFT code, r²SCAN relaxation (8 atoms, 280 k-points, 2 steps): 4 s on 16 vCPUs (AMD EPYC).", "Our DFT code, r²SCAN DFPT electron–phonon coupling with its ground state, Boltzmann resistivity and Eliashberg equations (8 atoms, 405 k-points, 15-point q-mesh, 7,680-point fine k- and q-mesh): 29 min on 60 vCPUs (Intel Xeon).", "Together these used 29 vCPU-hours."]}}